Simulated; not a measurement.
{"formula": "MnReO4", "space_group": "P2/c", "property": "magnetic ground state among collinear orders", "method": {"name": "r²SCAN+U (U = 1.7 eV on Mn)", "program": "dft", "known_error": "On oxides and halides with a U in our tests, it told rightly whether a magnet has a net moment or is an antiferromagnet in 158 of 184, missed measured ordered moments by 0.3 μB on average, and gave an order to 10 of 11 that really have none. Its competing phases and elements may have used one too. Put on one zero, their energies agreed within 0.13 meV per atom in nine of ten, but about one magnetic run in fifty ended in another state."}, "notes": ["The moments are spins alone, and a site's is that within a sphere whose radius is about 0.4 of its atom's shortest bond. That holds only a third to three quarters of a 4d or 5d ion's spin.", "A label such as O1 counts that element's sites, in the structure's order.", "The values with spin–orbit coupling rest on a further run, with no atom moved and the spins started along c. All the others leave it out.", "The measured crystal that matches it was made under high pressure, and may be only metastable at normal pressure.", "The magnetic orders were compared without spin–orbit coupling, which is strong on Re, and can change which is lowest."], "caution": "Some of these results are doubtful; see the notes after them.", "structure": {"cell": {"a": 4.751, "b": 5.618, "c": 5.143, "beta": 93.07}, "sites": [["Mn", "2e", 0, 0.1719, 0.25], ["Re", "2f", 0.5, 0.6657, 0.25], ["O", "4g", 0.2385, 0.1338, 0.6096], ["O", "4g", 0.2934, 0.3891, 0.0647]], "relaxed_in": "r²SCAN+U (U = 1.7 eV on Mn)", "starting_structure": "a measured one from the Crystallography Open Database"}, "values": {"magnetic_order": "antiferromagnetic", "kind_of_order_is_decided_in_this_method": true, "net_moment_μB_per_formula_unit": 0.0, "site_moments_μB": {"Mn": [4.09, -4.09], "Re": [0.31, -0.31], "O1": [0.09, -0.09, 0.05, -0.05], "O2": [0.03, -0.03]}, "with_spin_orbit": {"sizes_of_spin_moments_μB": {"Mn": 4.09, "Re": 0.3}}, "without_it_on_the_same_k_points": {"sizes_of_spin_moments_μB": {"Mn": 4.09, "Re": 0.31}}, "list_of_orders": [{"order": "Mn opposed to Re (spins opposed in none of the Re–Re pairs at 3.18 Å, all of the Mn–Re pairs at 3.52 Å, all at 3.73 Å, none of the Mn–Mn pairs at 5.65 Å and none at 5.67 Å)", "energy_meV_per_magnetic_atom": -29}, {"order": "spins opposed in half of the Re–Re pairs at 3.18 Å, all of the Mn–Re pairs at 3.52 Å, half at 3.73 Å, half of the Mn–Mn pairs at 5.65 Å and all at 5.67 Å", "energy_meV_per_magnetic_atom": -26}, {"order": "spins opposed in half of the Re–Re pairs at 3.18 Å, all of the Mn–Re pairs at 3.52 Å, half at 3.73 Å, half of the Mn–Mn pairs at 5.65 Å and none at 5.67 Å", "energy_meV_per_magnetic_atom": -26}, {"order": "the ground state's order (spins opposed in all of the Re–Re pairs at 3.18 Å, half of the Mn–Re pairs at 3.52 Å, half at 3.73 Å, all of the Mn–Mn pairs at 5.65 Å and none at 5.67 Å)", "energy_meV_per_magnetic_atom": -16.0}, {"order": "parallel spins (0.5 μB on Re)", "energy_meV_per_magnetic_atom": 0}]}, "measured": ["The measured magnetic order is antiferromagnetic (quoted by Nocerino et al., arXiv:2209.11966, 2022).", "A real order can be non-collinear, or repeat over a longer distance than any of the few arrangements that are calculated."], "ground_state": {"method": "r²SCAN+U", "program": "dft", "energy_above_hull_meV_per_atom": 5}, "notes_on_the_results": {"notes": ["By their coarse meshes of k-points, the list's energies can be several meV off.", "Spins are opposed in all of the Re–Re pairs at 3.17 Å and in none of the Mn–Mn pairs at 3.22 Å.", "This is the lowest state found from 26 collinear starts. The list's distances and energies, per Mn or Re atom, are from rougher runs with fewer k-points, on the structure relaxed from parallel spins. With the two compared states relaxed and with the full k-points, this state lies 57 meV per Mn or Re atom below parallel spins. The order that is lowest in the list ends 1.7 meV per Mn or Re atom above this one. The list leaves out further states, from −23 up. In the list, the states at −29, −16.0 and 0 are metals.", "In its magnetic order, a distortion strains the crystal by up to 1.9% and shifts atoms by up to 0.08 Å, which is averaged out in the structure that is given. Before that averaging, Re has 6 O at 1.78 to 2.14 Å; Mn has 6 O at 2.10 to 2.26 Å.", "The electrons with a U may settle in several states, and this is the lowest that a search found in this cell.", "The crystal has moments on Re, which has no U, and in our tests on such compounds the gap in r²SCAN+U was typically a third of HSE06's."]}}